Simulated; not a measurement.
{"formula": "CrSbSe3", "space_group": "Pnma", "property": "electronic permittivity and Born charges", "method": {"name": "HSE06 perturbation theory, with the ions held, on the structure from r²SCAN+rVV10, in its magnetic order", "program": "dft", "known_error": "In our tests of HSE06 on 15 magnetic insulators, beside four in which it gave no value or didn't finish, the electronic permittivity was typically 6% from the measured one, and no crystal's mean error was much over 10%, except in two compounds of Eu, whose values were 20 and 51% too high, but no tested crystal was made of layers or chains."}, "notes": ["The structure's stability wasn't tested in HSE06.", "The values leave out spin–orbit coupling.", "The remaining notes are on the crystal's structure and ground state.", "Without a U, the gap in r²SCAN+rVV10 of a compound with moments on an open d shell can be several times too narrow.", "r²SCAN+rVV10 can choose the wrong magnetic order, or give one to a crystal that really has none."], "caution": "Some of these results are doubtful; see the notes after them.", "structure": {"cell": {"a": 9.248, "b": 3.802, "c": 13.365}, "sites": [["Cr", "4c", 0.1568, 0.25, 0.0442], ["Sb", "4c", 0.0295, 0.25, 0.6583], ["Se", "4c", 0.1729, 0.25, 0.4837], ["Se", "4c", 0.286, 0.25, 0.2128], ["Se", "4c", 0.4991, 0.25, 0.6076]], "relaxed_in": "r²SCAN+rVV10", "starting_structure": "a calculated one from the Materials Project"}, "values": {"electronic_permittivity": null, "refractive_index": null, "principal_refractive_indices": null, "birefringence": null, "reflectance_below_the_gap": null, "electronic_polarisability_Å3_per_formula_unit": null, "electronic_permittivity_tensor": null, "born_charges_e": null}, "ground_state": {"method": "r²SCAN+rVV10", "program": "dft", "energy_above_hull_meV_per_atom": 0, "magnetic_order": "ferromagnetic"}, "notes_on_the_results": {"notes": ["The numbers that follow are only as calculated, and are too unsure to count as results. The response to a field didn't converge with the k-points of our usual mesh, and a run on a finer one gave no result.", "Electronic permittivity ε∞, with the ions held: 10.48 along a, 12.15 along b and 11.14 along c, with a mean of 11.25. Well below the gap and above the vibrations, the mean gives a refractive index of 3.355, and the birefringence is 0.248.", "Born charges in e, as means over directions: Cr +2.15 (principal values +0.38, +2.93 and +3.13), Sb +4.04 (principal values +2.79, +4.28 and +5.06), Se1 −2.51 (principal values −3.12, −2.59 and −1.84), Se2 −1.87 (principal values −2.69, −1.70 and −1.20), Se3 −1.81 (principal values −2.46, −1.60 and −1.38).", "Where the gap without exact exchange is narrow or closed, as it is here, HSE06's electronic permittivity can be far off."]}, "run_times": {"this_property": ["HSE06 single point (20 atoms, 20 k-points, spin-polarised): 76 s on 16 vCPUs (AMD EPYC).", "HSE06 DFPT permittivity and Born charges with their ground state (20 atoms, 20 k-points, spin-polarised): 83 min on 32 vCPUs (AMD EPYC).", "PBEsol+U single point, 7 runs (20 atoms, spin-polarised): from 17 s to 91 s (both of those: 12 k-points, light settings) on 4 vCPUs, summing to 3.9 min.", "PBEsol+U single point (20 atoms, 84 k-points, spin-polarised): 18 s on 16 vCPUs (AMD EPYC).", "PBEsol+U search for the lowest filling of the orbitals (20 atoms, 6 k-points, spin-polarised, light settings): 24 s on 4 vCPUs (AMD EPYC).", "PBEsol+U single point with band energies, 3 runs (20 atoms, 84 k-points, spin-polarised): from 29 s (bands at 7 k-points) to 42 s (bands at 76 k-points) on 16 vCPUs (AMD EPYC), summing to 1.7 min.", "HSE06 DFPT permittivity and Born charges with their ground state, unfinished (20 atoms, 72 k-points, spin-polarised): 10 h on 32 vCPUs (AMD EPYC).", "Together these used 365 vCPU-hours."]}}